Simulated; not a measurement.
{"formula": "MnSn2O2Br2", "space_group": "C2/m", "property": "electric field gradients and quadrupole couplings", "method": {"name": "r²SCAN+U+rVV10 (U = 1.7 eV on Mn)", "program": "dft", "known_error": "In our tests on 74 crystals, none a known magnet or with a U, 83 quadrupole couplings lay typically 10% from the measured ones, but small ones can be far off, and in four salts with nearly degenerate d orbitals Fe's Mössbauer splittings were mostly 1.6 to 3 times too large."}, "notes": ["The gradients are for atoms at rest. Vzz is the tensor's principal value of largest size. A coupling is the size of eQVzz/h, for the isotope's tabulated quadrupole moment Q (Stone, IAEA, INDC(NDS)-0833, 2021).", "Spin–orbit coupling is left out, which can move the gradients at and beside Sn. In our tests it moved some heavy elements' by next to nothing, and Bi's in Bi₂Se₃ by over half.", "The gradients are those of the magnetic state, whose order, uneven filling of the orbitals or slight distortion can give a site a gradient or an asymmetry that the structure's symmetry forbids. Where it makes a site's atoms differ, the largest is given. An NQR line leaves out the hyperfine field of that order, which would split it.", "The remaining notes are on the crystal's structure and ground state.", "In our tests on oxides, the gap in r²SCAN with a U missed measured ones by 0.5 eV on average, and was about as often too wide as too narrow.", "r²SCAN+U+rVV10 can choose the wrong magnetic order, or give one to a crystal that really has none."], "values": {"sites": {"Mn": {"Vzz_1e21_V_per_m2": -7.11, "asymmetry": 0.18, "isotope": "55Mn", "quadrupole_coupling_size_MHz": 56.7, "highest_NQR_line_MHz": 16.9}, "Sn": {"Vzz_1e21_V_per_m2": -22.8, "asymmetry": 0.49}, "O": {"Vzz_1e21_V_per_m2": -1.78, "asymmetry": 0.64, "isotope": "17O", "quadrupole_coupling_size_MHz": 1.1, "highest_NQR_line_MHz": 0.31}, "Br": {"Vzz_1e21_V_per_m2": 5.88, "asymmetry": 0.09, "Vzz_axis": "at 51° to its shortest bond (to Mn)", "isotope": "79Br", "quadrupole_coupling_size_MHz": 43.9, "highest_NQR_line_MHz": 22.0}}}, "structure": {"cell": {"a": 12.128, "b": 3.682, "c": 8.159, "beta": 124.89}, "sites": [["Mn", "2a", 0, 0, 0], ["Sn", "4i", 0.1841, 0, 0.7822], ["O", "4i", 0.1932, 0, 0.0565], ["Br", "4i", 0.4194, 0, 0.71]], "relaxed_in": "r²SCAN+U+rVV10 (U = 1.7 eV on Mn)", "starting_structure": "a calculated one from the Alexandria database"}, "ground_state": {"method": "r²SCAN+U+rVV10", "program": "dft", "energy_above_hull_meV_per_atom": 7, "magnetic_order": "antiferromagnetic"}, "notes_on_the_results": {"notes": ["By Löwdin's projections, Br's p orbital along the axis of Vzz holds 1.81 electrons, and the two across it 1.85 each on average. These counts move charge from anions to cations, so they compare only between sites with like neighbours, and to about 0.03 electron. In our tests an imbalance of under 0.2 electron followed the gradient poorly."]}, "run_times": {"this_property": ["r²SCAN+U+rVV10 single point with electric field gradients (14 atoms, 144 k-points, spin-polarised): 33 s on 16 vCPUs (Intel Xeon).", "r²SCAN+U+rVV10 single point (14 atoms, 144 k-points, spin-polarised): 35 s on 16 vCPUs (Intel Xeon).", "Together these used 18 vCPU-minutes."]}}